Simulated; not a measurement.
{"layers_of": "N", "formula": "N", "series": "Only the coverage changes.", "face": "Ru(10-15)", "about": "Part of a network of reactions for the thermal atomic layer deposition of Ru on itself. The slab was cut from the crystal at rev-vdW-DF2's lattice (a = 2.711, c = 4.276 Å), and is 7.2 Å thick, with its lowest 50% of atoms held. It has narrow (0001) terraces, between steps of both close-packed sorts. In rev-vdW-DF2's tests of this slab with Cl, CO and an adatom, a finer k-mesh than the energies' moved an energy of adsorption by up to 0.01 eV (0.6%), a wider cell (where the site was the same) by 0.01 eV (0.6%), and more held layers by 0.13 eV (7.0%), where the percentages are of those energies' mean size.", "method": "Plane-wave PAW DFT in our DFT code. rev-vdW-DF2 made the structures and vibrations, from starts that learned potentials proposed, and r²SCAN+rVV10, optB88-vdW and RPBE are single points on those structures. optB88-vdW is close kin to rev-vdW-DF2, so their agreement shows little. RPBE has no dispersion, so it binds large fragments too weakly, to the slab and to each other. A star marks what is adsorbed. Energies are electronic, with no zero-point energy unless they say so. PET-MAD ran with D3 dispersion. The slab is Ru80, with its lowest 40 atoms held, in a cell of 1.35 nm² by 22.5 Å, with a dipole correction. Its k-mesh is 2×2 shifted for structures and 3×3 for energies, which are extrapolated from a Gaussian smearing of 0.2 eV. Each energy had a search for lower electronic states. rev-vdW-DF2's also tested for a magnet, and the other methods have spin only where it found one. Each layer is the lowest that was found with every copy whole and touching the slab, and with no atom of the slab over about 1.8 Å from its site. It has to repeat with the cell, so an order that doesn't fit is missed. Copies may not come within bonding distance, of about 1.25 single bonds, except by metal, Si or B atoms, or as bare P. Nothing here tests a layer against breaking up, or against a compound of the film.", "known_errors": ["Against 9 binding energies of H, O and small molecules on Ru, Rh and Ir, derived from measurements, the mean absolute error was 0.33 eV (29% of the mean size) in rev-vdW-DF2, 0.49 (43%) in r²SCAN+rVV10, 0.33 (29%) in optB88-vdW and 0.29 (25%) in RPBE. In rev-vdW-DF2, all of them were too strong. RPBE's error is mostly that of NH₃ and two alkanes, which it binds too weakly or not at all. In rev-vdW-DF2, 7 differences between them of over 0.2 eV (0.61 on average) were 25% off, and 100% had the right sign. So rev-vdW-DF2 missed our pass mark (0.2 eV and 25%, with differences under 50% off and 85% right in sign). Trends between faces are barely tested. No measured case had a halogen, a precursor or a large ligand, or was on Mo or a compound.", "Against the 7 densest layers seen in vacuum on Ru and Rh, the mean absolute error was 0.10 of a layer (17% of the mean size) in rev-vdW-DF2, 0.14 (23%) in r²SCAN+rVV10, 0.10 (17%) in optB88-vdW and 0.08 (14%) in RPBE. Ours end where one more molecule binds by under 30 kT, partly at assumed temperatures, and Cl's and Br's were 56% and 31% too dense in rev-vdW-DF2, though slow sticking may limit the measured ones. Against 2 measured falls of binding with coverage on Ru, the mean absolute error was 0.18 eV (41% of the mean size) in rev-vdW-DF2, 0.15 (34%) in r²SCAN+rVV10, 0.18 (40%) in optB88-vdW and 0.07 (16%) in RPBE. So rev-vdW-DF2 met our pass mark (20% in the layers, and 0.2 eV and 50% in the falls). No measured case was of a large ligand, or on Mo or a compound.", "For 42 random fragments and faces, a search twice as long from another seed differed by 0.010 eV a copy on average over 216 counts (4% of their mean change with coverage), and 0.24 at worst, where no atom of the slab had moved by over 0.8 Å. Where one had, it was 0.037 eV a copy on average over 69 counts (11% of their mean change with coverage), and 0.23 at worst.", "In 54 random cases with no spin in the narrower cells, VASP's r²SCAN+rVV10 gave the changes in a copy's mean energy with coverage within 0.011 eV of this program's on average (2.4% of their mean size), and 0.05 eV at worst."], "search": "At each count the learned potential PET-MAD began 64 to 128 relaxations, of ordered and random arrangements and of changes to the lowest. Another learned potential also ranked the lowest, with short anneals. DFT relaxed up to 4 of each count, and a lower one may exist.", "reaction": "½ N2(g) → N*", "how_to_read": "A further copy's energy is the mean for those added since the row before. Structures have z from the clean slab's highest atom. Only the last listed copy vibrates, with everything else still, and it needn't be a typical one.", "clean_face_in_rev-vdW-DF2": {"sides_Å": [[12.57, 0.0], [-1.17, 10.78]], "repeats_of_its_smallest_cell": 4, "work_function_eV": 4.87, "highest_atoms_Å": "Ru 11.09 9.38 -2.29; Ru 11.38 6.69 -2.30; Ru 11.67 3.99 -2.30; Ru 11.97 1.30 -2.30; Ru 3.05 8.51 -1.58; Ru 3.34 5.82 -1.58; Ru 3.63 3.12 -1.58; Ru 3.93 0.43 -1.58; Ru 9.04 7.80 -1.49; Ru 9.34 5.10 -1.49; Ru 9.63 2.41 -1.49; Ru 8.75 10.49 -1.49; Ru 0.99 6.92 -0.91; Ru 1.29 4.23 -0.91; Ru 1.58 1.53 -0.91; Ru 0.70 9.62 -0.91; Ru 6.67 8.90 -0.76; Ru 6.97 6.21 -0.76; Ru 7.26 3.52 -0.76; Ru 7.55 0.82 -0.76; Ru 11.30 8.04 -0.15; Ru 11.60 5.35 -0.15; Ru 11.89 2.65 -0.15; Ru 11.01 10.74 -0.15; Ru 4.74 7.33 0.00; Ru 5.03 4.64 0.00; Ru 5.32 1.94 0.00; Ru 4.44 10.03 0.00"}, "layers": [{"copies": 1, "per_nm²": 0.7, "each_further_copy_eV": {"rev-vdW-DF2": -1.15, "r²SCAN+rVV10": -1.29, "optB88-vdW": -1.1, "RPBE": -0.73, "range": "0.56 eV, 52% of their mean size (0.19 eV without RPBE)", "signs": "agree"}, "in_rev-vdW-DF2": {"copies_by_their_bonds": {"N to 3 Ru": 1}, "bonds_to_the_slab_Å": {"N–Ru": "1.90 to 1.93"}, "mean_bader_charge_e": -0.88, "work_function_eV": 4.96, "largest_move_of_a_slab_atom_Å": 0.18, "the_last_copy's_wavenumbers_cm-1": "465 494 527", "structure_Å": "N -0.52 9.49 0.58"}}, {"copies": 4, "per_nm²": 3.0, "each_further_copy_eV": {"rev-vdW-DF2": -0.91, "r²SCAN+rVV10": -1.02, "optB88-vdW": -0.84, "RPBE": -0.49, "range": "0.53 eV, 65% of their mean size (0.18 eV without RPBE)", "signs": "agree"}, "mean_of_all_copies_eV": {"rev-vdW-DF2": -0.97, "r²SCAN+rVV10": -1.09, "optB88-vdW": -0.91, "RPBE": -0.55}, "in_rev-vdW-DF2": {"copies_by_their_bonds": {"N to 3 Ru": 2, "N to 2 Ru": 1, "N to 4 Ru": 1}, "bonds_to_the_slab_Å": {"N–Ru": "1.82 to 2.13"}, "to_the_nearest_other_copy_Å": "3.80 to 5.01", "mean_bader_charge_e": -0.87, "work_function_eV": 5.33, "largest_move_of_a_slab_atom_Å": 0.14, "the_last_copy_is_bonded": "N to 4 Ru", "the_last_copy's_wavenumbers_cm-1": "290 339 458", "structure_Å": "N -0.43 9.48 0.65; N 5.05 3.27 1.21; N 0.15 4.12 0.64; N 10.44 1.13 0.06"}}, {"copies": 8, "per_nm²": 5.9, "each_further_copy_eV": {"rev-vdW-DF2": -0.65, "r²SCAN+rVV10": -0.72, "optB88-vdW": -0.57, "RPBE": -0.2, "range": "0.52 eV, 97% of their mean size (0.15 eV without RPBE)", "signs": "agree"}, "mean_of_all_copies_eV": {"rev-vdW-DF2": -0.81, "r²SCAN+rVV10": -0.91, "optB88-vdW": -0.74, "RPBE": -0.37}, "in_rev-vdW-DF2": {"copies_by_their_bonds": {"N to 4 Ru": 3, "N to 3 Ru": 3, "N to 2 Ru": 2}, "bonds_to_the_slab_Å": {"N–Ru": "1.75 to 2.18"}, "to_the_nearest_other_copy_Å": "2.99 to 3.87", "mean_bader_charge_e": -0.85, "work_function_eV": 5.65, "largest_move_of_a_slab_atom_Å": 0.2, "the_last_copy_is_bonded": "N to 2 Ru", "the_last_copy's_wavenumbers_cm-1": "162 475 713", "structure_Å": "N 9.60 9.21 0.06; N 0.48 1.44 0.66; N -2.43 3.83 0.06; N -0.10 6.78 0.65; N 5.05 3.14 1.34; N 6.29 10.23 0.58; N 2.50 9.81 -0.03; N 4.79 6.11 1.35"}}, {"copies": 12, "per_nm²": 8.9, "each_further_copy_eV": {"rev-vdW-DF2": -0.04, "r²SCAN+rVV10": -0.09, "optB88-vdW": 0.01, "RPBE": 0.42, "range": "0.51 eV, 364% of their mean size (0.10 eV without RPBE)", "signs": "differ, but only by RPBE's"}, "mean_of_all_copies_eV": {"rev-vdW-DF2": -0.55, "r²SCAN+rVV10": -0.63, "optB88-vdW": -0.49, "RPBE": -0.11}, "in_rev-vdW-DF2": {"copies_by_their_bonds": {"N to 3 Ru": 8, "N to 4 Ru": 2, "N to 2 Ru": 1, "N to 5 Ru": 1}, "bonds_to_the_slab_Å": {"N–Ru": "1.79 to 2.45"}, "to_the_nearest_other_copy_Å": "2.70 to 3.29", "mean_bader_charge_e": -0.82, "work_function_eV": 5.83, "largest_move_of_a_slab_atom_Å": 0.42, "the_last_copy_is_bonded": "N to 5 Ru", "the_last_copy's_wavenumbers_cm-1": "287 443 514", "structure_Å": "N 6.43 3.54 0.99; N 0.25 4.12 0.67; N 6.49 7.57 0.49; N 9.68 6.52 -0.09; N 3.56 1.76 -0.06; N 3.26 8.73 0.46; N 0.05 6.81 0.69; N 4.17 5.80 1.25; N 6.69 0.65 1.07; N 0.48 1.42 0.75; N -0.34 9.51 0.69; N 9.90 1.08 -0.16"}}, {"copies": 16, "per_nm²": 11.8, "each_further_copy_eV": {"rev-vdW-DF2": 0.42, "r²SCAN+rVV10": 0.4, "optB88-vdW": 0.47, "RPBE": 0.92, "range": "0.52 eV, 94% of their mean size (0.07 eV without RPBE)", "signs": "agree"}, "mean_of_all_copies_eV": {"rev-vdW-DF2": -0.31, "r²SCAN+rVV10": -0.37, "optB88-vdW": -0.25, "RPBE": 0.15}, "in_rev-vdW-DF2": {"copies_by_their_bonds": {"N to 4 Ru": 8, "N to 3 Ru": 7, "N to 1 Ru": 1}, "bonds_to_the_slab_Å": {"N–Ru": "1.61 to 2.34"}, "to_the_nearest_other_copy_Å": "2.56 to 3.17", "mean_bader_charge_e": -0.8, "work_function_eV": 5.92, "largest_move_of_a_slab_atom_Å": 0.67, "the_last_copy_is_bonded": "N to 4 Ru", "the_last_copy's_wavenumbers_cm-1": "436 485 585", "structure_Å": "N 6.54 7.53 0.98; N 2.61 9.84 -0.07; N 3.18 4.42 -0.07; N -0.18 6.85 0.75; N 6.27 10.35 0.87; N 6.87 4.72 0.87; N -0.44 9.40 0.75; N 0.11 4.01 0.76; N 5.78 1.99 2.24; N 3.58 1.75 -0.03; N 8.97 9.12 -0.09; N 9.25 6.50 -0.08; N 0.42 1.47 0.71; N 9.46 3.69 -0.11; N 9.76 1.14 -0.10; N 2.90 7.13 0.00"}}, {"copies": 20, "per_nm²": 14.8, "mean_of_all_copies_eV": {"rev-vdW-DF2": -0.14, "r²SCAN+rVV10": -0.19, "optB88-vdW": -0.1, "RPBE": 0.31}, "in_rev-vdW-DF2": {"copies_by_their_bonds": {"N to 4 Ru": 9, "N to 3 Ru": 7, "N to 2 Ru": 4}, "bonds_to_the_slab_Å": {"N–Ru": "1.77 to 2.20"}, "to_the_nearest_other_copy_Å": "2.53 to 2.97", "copies_under_a_slab_atom": 5, "mean_bader_charge_e": -0.82, "work_function_eV": 5.93, "largest_move_of_a_slab_atom_Å": 1.42, "the_last_copy_is_bonded": "N to 2 Ru", "the_last_copy's_wavenumbers_cm-1": "240 584 612", "structure_Å": "N 6.00 7.48 0.58; N 2.63 9.85 -0.08; N 3.00 4.41 -0.24; N -0.83 6.83 -0.39; N 5.71 10.13 0.56; N 6.81 4.76 0.84; N -0.52 9.32 0.66; N -0.20 4.48 0.70; N 4.88 0.91 2.06; N 3.40 1.80 -0.13; N 8.68 9.05 -0.05; N 8.90 6.36 -0.15; N 0.50 1.56 0.77; N 9.48 3.79 -0.04; N 10.35 1.10 0.02; N 2.80 7.11 -0.07; N 7.16 2.11 0.76; N 4.29 5.47 1.92; N 10.75 6.85 1.94; N 3.86 8.54 2.34"}}, {"copies": 24, "per_nm²": 17.7, "mean_of_all_copies_eV": {"rev-vdW-DF2": 0.15, "r²SCAN+rVV10": 0.1, "optB88-vdW": 0.17, "RPBE": 0.58}, "in_rev-vdW-DF2": {"copies_by_their_bonds": {"N to 4 Ru": 13, "N to 2 Ru": 5, "N to 1 Ru": 4, "N to 5 Ru": 1, "N to 3 Ru": 1}, "bonds_to_the_slab_Å": {"N–Ru": "1.62 to 2.27"}, "to_the_nearest_other_copy_Å": "2.62 to 3.05", "copies_under_a_slab_atom": 9, "mean_bader_charge_e": -0.8, "work_function_eV": 6.17, "largest_move_of_a_slab_atom_Å": 1.6, "the_last_copy_is_bonded": "N to 2 Ru", "the_last_copy's_wavenumbers_cm-1": "307 477 766", "structure_Å": "N 3.15 4.38 -0.15; N 2.52 9.85 -0.11; N 6.09 2.03 -0.28; N 4.89 0.55 2.23; N 5.16 3.20 2.12; N -0.32 1.32 -0.20; N -1.17 9.30 -0.23; N 5.87 4.73 -0.29; N 5.28 10.14 -0.26; N -0.54 3.99 -0.23; N 3.70 5.82 2.30; N 4.89 8.67 2.18; N 2.90 7.15 -0.08; N 9.28 3.66 -0.12; N 10.44 10.50 2.30; N 10.90 2.68 2.33; N 9.58 1.06 -0.04; N 0.10 7.27 0.85; N 5.58 7.43 -0.25; N 10.11 7.59 2.16; N 9.02 6.42 -0.10; N 8.64 9.22 -0.12; N 13.08 4.92 2.59; N 2.60 1.68 0.94"}}, {"copies": 25, "per_nm²": 18.5, "mean_of_all_copies_eV": {"rev-vdW-DF2": 0.17, "r²SCAN+rVV10": 0.12, "optB88-vdW": 0.18, "RPBE": 0.6}, "in_rev-vdW-DF2": {"copies_by_their_bonds": {"N to 4 Ru": 12, "N to 2 Ru": 6, "N to 3 Ru": 4, "N to 1 Ru": 3}, "bonds_to_the_slab_Å": {"N–Ru": "1.63 to 2.15"}, "to_the_nearest_other_copy_Å": "2.36 to 2.97", "copies_under_a_slab_atom": 8, "mean_bader_charge_e": -0.78, "work_function_eV": 6.24, "largest_move_of_a_slab_atom_Å": 1.6, "the_last_copy_is_bonded": "N to 3 Ru", "the_last_copy's_wavenumbers_cm-1": "408 480 649", "structure_Å": "N 0.57 7.08 1.03; N 4.96 8.68 2.24; N 3.60 5.94 2.32; N 5.58 7.45 -0.22; N 5.28 10.17 -0.19; N 5.83 4.67 -0.18; N -0.41 9.52 0.77; N 12.05 3.94 -0.21; N 4.82 0.48 2.41; N 5.01 3.35 2.38; N 0.39 4.64 2.64; N 4.72 1.89 -0.85; N 2.77 1.72 0.94; N 10.86 6.54 1.39; N 8.80 6.37 -0.16; N 8.69 9.15 -0.11; N 12.27 1.23 -0.16; N 9.81 10.36 2.22; N 9.54 1.13 -0.09; N 10.86 2.55 2.31; N 9.29 3.67 -0.09; N 2.56 9.85 -0.05; N 3.14 4.41 -0.09; N 3.01 7.15 -0.16; N 6.70 2.07 0.64"}}, {"copies": 26, "per_nm²": 19.2, "mean_of_all_copies_eV": {"rev-vdW-DF2": 0.25, "r²SCAN+rVV10": 0.2, "optB88-vdW": 0.26, "RPBE": 0.67}, "in_rev-vdW-DF2": {"copies_by_their_bonds": {"N to 4 Ru": 12, "N to 2 Ru": 6, "N to 3 Ru": 4, "N to 1 Ru": 4}, "bonds_to_the_slab_Å": {"N–Ru": "1.63 to 2.14"}, "to_the_nearest_other_copy_Å": "2.35 to 2.98", "copies_under_a_slab_atom": 8, "mean_bader_charge_e": -0.77, "work_function_eV": 6.29, "largest_move_of_a_slab_atom_Å": 1.62, "the_last_copy_is_bonded": "N to 1 Ru", "the_last_copy's_wavenumbers_cm-1": "162 234 940", "structure_Å": "N 0.57 7.09 1.02; N 4.96 8.66 2.20; N 3.57 5.93 2.29; N 5.63 7.39 -0.29; N 5.30 10.14 -0.21; N 5.84 4.69 -0.22; N -0.40 9.51 0.77; N 12.05 3.95 -0.21; N 4.86 0.47 2.40; N 5.03 3.35 2.35; N 0.42 4.62 2.63; N 4.73 1.89 -0.85; N 2.77 1.71 0.94; N 10.89 6.54 1.46; N 9.06 6.40 -0.15; N 8.70 9.16 -0.11; N 12.28 1.23 -0.16; N 9.83 10.36 2.22; N 9.54 1.13 -0.10; N 10.86 2.56 2.31; N 9.30 3.66 -0.09; N 2.56 9.85 -0.05; N 3.11 4.40 -0.10; N 3.00 7.15 -0.18; N 6.71 2.08 0.65; N 7.25 6.17 1.93"}}], "denser_layers": "The search stopped once further copies bound over 3.5 eV more weakly than a lone one on PET-MAD. The last rows may lie past any real saturation.", "unevenness": "In rev-vdW-DF2 these counts lie above patches of a thinner and a denser layer: 24 (0.91 eV a cell). Either the copies gather into islands, or the denser layer rebuilds the face, or the cell or the search missed a lower arrangement.", "whether_the_methods_agree_on_further_copies": {"margin_eV": 0.05, "on_each_member's_sign": {"agree": 4, "disagree": 1}, "on_each_pair's_order": {"agree": 10, "disagree": 0}}, "doubts": ["Some of these results are doubtful; see the notes after them."], "notes_on_the_results": {"doubts": ["With 20, 24, 25, 26 in the cell, atoms of the slab move by up to 1.6 Å, which the listed structures don't show. So those energies include a lifting of atoms or a rebuilding of the face, which wasn't searched for itself. They can lie several eV a cell above the lowest, so no further copy's energy is listed between such a row and the next."]}, "run_times": ["a search for a fragment's layers with the learned potential PET-MAD (108 atoms): 3,531 s on 16 vCPUs (AMD EPYC).", "anneals by molecular dynamics, and relaxations with a learned potential, and not DFT, 9 runs (81 to 106 atoms): 26 to 65 s each on one shared H100.", "relaxations with a learned potential, and not DFT, 9 runs (81 to 106 atoms): 1 s each on one shared H100.", "rev-vdW-DF2 relaxation of a slab in our DFT code, 35 runs (80 to 106 atoms): 45 to 290 s each on 16 vCPUs (AMD EPYC).", "rev-vdW-DF2 single point on a slab in our DFT code, with a search for lower electronic states, 11 runs (80 to 106 atoms): 29 to 884 s each on 16 vCPUs (AMD EPYC).", "r²SCAN+rVV10 single point on a slab in our DFT code, with a search for lower electronic states, 10 runs (80 to 106 atoms): 156 to 465 s each on 16 vCPUs (AMD EPYC).", "optB88-vdW single point on a slab in our DFT code, with a search for lower electronic states, 10 runs (80 to 106 atoms): 54 to 114 s each on 16 vCPUs (AMD EPYC).", "RPBE single point on a slab in our DFT code, with a search for lower electronic states, 10 runs (80 to 106 atoms): 37 to 106 s each on 16 vCPUs (AMD EPYC, Intel Xeon).", "rev-vdW-DF2 force constants of an adsorbate by finite differences in our DFT code, 9 runs (81 to 106 atoms): 149 to 210 s each on 16 vCPUs (AMD EPYC)."]}